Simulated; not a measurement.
{"step": "H2O2* → 2 OH*", "face": "Pt(111)", "about": "Part of a network of reactions for the thermal atomic layer deposition of Pt on itself. The slab was cut from the crystal at rev-vdW-DF2's lattice (a = 3.954 Å), and is 6.8 Å thick, with its lowest 50% of atoms held. In rev-vdW-DF2's tests of this slab with Cl, CO and an adatom, a finer k-mesh than the energies' moved an energy of adsorption by up to 0.02 eV (1.5%), a wider cell (where the site was the same) by 0.03 eV (1.7%), and more held layers by 0.04 eV (2.7%), where the percentages are of those energies' mean size.", "method": "Plane-wave PAW DFT in our DFT code. rev-vdW-DF2 made the structures and vibrations, from starts that learned potentials proposed, and r²SCAN+rVV10, optB88-vdW and RPBE are single points on those structures. optB88-vdW is close kin to rev-vdW-DF2, so their agreement shows little, and RPBE has no dispersion, so it binds large fragments too weakly. A star marks what is adsorbed. Each fragment is alone in its cell on a clean face, where a film that grows is crowded and rough. Energies are electronic, with no zero-point energy unless they say so. The slab is Pt76, with its lowest 38 atoms held, in a cell of 1.29 nm² by 22.5 Å, with a dipole correction. Its k-mesh is 2×2 shifted for structures and 3×3 shifted for energies, which are extrapolated from a Gaussian smearing of 0.2 eV. Each energy had a search for lower electronic states. rev-vdW-DF2's also tested for a magnet, and the other methods have spin only where it found one. Wavenumbers are with the slab held still, so by the reduced mass the stretch of a bond to one of its atoms is too low, by up to about half where that atom is much the lighter. Reactants and products are each at their lowest found, and apart, from runs that aren't among those timed here. Free molecules and solids were relaxed in rev-vdW-DF2 too, in cells and meshes of their own, and each method has one cutoff for them and the slab. Atoms count as bonded within 1.22 times the sum of their covalent radii plus 0.1 Å, and hollows of different stacking aren't told apart.", "search": "The learned potential PET-MAD began 18 scans and 40 guesses with the bonds half made, and refined the lowest, which it also tried at 24 other places. Another learned potential climbed from 32 copies of the lowest tops. DFT tried 4 of the lowest paths, and a lower one may exist. Moves between sites and conformers are taken to be faster than the step. One calculator jumped between all these structures, which is the likely cause of any warning on its trajectory's energy.", "known_errors": ["Against 15 barriers of small molecules on Ru, Rh, Ir and NiAl, derived from measurements (three are those of functionals that match molecular beams, one of them RPBE), the mean absolute error was 0.41 eV (46% of the mean size) in rev-vdW-DF2, 0.50 (55%) in r²SCAN+rVV10, 0.35 (39%) in optB88-vdW and 0.16 (18%) in RPBE. On average rev-vdW-DF2 put the 7 from the gas 0.56 eV (77%) too low, the 5 splittings on the surface 0.29 eV (31%) too low and the 3 recombinations 0.28 eV (22%) too high. In rev-vdW-DF2, 29 differences between them of over 0.2 eV (0.87 on average) were 58% off, and 86% had the right sign. So rev-vdW-DF2 missed our pass mark (0.2 eV and 25%, with differences under 50% off and 85% right in sign). RPBE met it. Trends between faces are barely tested. No measured case had a halogen, a precursor or a large ligand, or was on Mo or a silicide.", "A random 162 steps were searched again on PET-MAD alone, about three times as hard and from another seed. In rev-vdW-DF2 its top was over 0.1 eV lower (about 14% of a typical barrier) in 24, and that much higher in 11. Only 10 of the lower ones were converged saddles that lead to the products, and those were at most 0.5 eV lower.", "As a test of the program alone, VASP made r²SCAN+rVV10 single points on the same structures for 1099 steps of smaller fragments without spin. Its barriers differed from our DFT code's by a mean 0.004 eV (0.6% of their mean size), and by at most 0.03."], "outcome": "The top is a saddle that was converged on DFT's forces, with a negative curvature along its mode. DFT relaxations from its two sides gave the structures before and after it. Those could stop at 0.05 eV/Å, so either may be a shelf and no true minimum.", "top_above_the_reactants_eV": {"rev-vdW-DF2": 0.14, "r²SCAN+rVV10": 0.14, "optB88-vdW": 0.14, "RPBE": 0.31, "range": "0.17 eV, 93% of their mean size (0.00 eV without RPBE)"}, "top_above_the_free_molecule_eV": {"rev-vdW-DF2": -0.36, "r²SCAN+rVV10": -0.52, "optB88-vdW": -0.38, "RPBE": 0.35, "range": "0.87 eV, 216% of their mean size (0.16 eV without RPBE)", "signs": "differ, but only by RPBE's"}, "reaction_energy_eV": {"rev-vdW-DF2": -1.65, "r²SCAN+rVV10": -1.94, "optB88-vdW": -1.61, "RPBE": -1.28, "range": "0.66 eV, 41% of their mean size (0.33 eV without RPBE)", "signs": "agree"}, "rates": {"about": "By transition-state theory, at kT/h over the highest in free energy of the top and the two sides, with no tunnelling, diffusion or count of equivalent paths. Where two fragments meet, a constant is per site, and is to be multiplied by both coverages. The adsorbate's atoms vibrate harmonically on a rigid slab, with imaginary modes and those under 50 cm⁻¹ raised to that, which understates the entropy of what is loosely bound.", "°C": [200, 300, 400], "forward": {"rev-vdW-DF2_zero_point_change_to_the_top_eV": -0.03, "rev-vdW-DF2_prefactor_over_the_top_at_300_°C_per_s": "2.3e+12", "log10_rate_constant_per_s": {"rev-vdW-DF2": [11.1, 11.4, 11.6], "r²SCAN+rVV10": [11.1, 11.3, 11.5], "optB88-vdW": [11.1, 11.3, 11.5], "RPBE": [9.3, 9.9, 10.3], "range": [1.8, 1.5, 1.3], "range_without_RPBE": [0.0, 0.1, 0.1]}}, "backward": {"rev-vdW-DF2_zero_point_change_to_the_top_eV": -0.02, "rev-vdW-DF2_prefactor_over_the_top_at_300_°C_per_s": "7.1e+13", "log10_rate_constant_per_s": {"rev-vdW-DF2": [-5.0, -1.6, 0.7], "r²SCAN+rVV10": [-8.2, -4.3, -1.5], "optB88-vdW": [-4.7, -1.4, 0.9], "RPBE": [-2.9, 0.1, 2.2], "range": [5.3, 4.4, 3.7], "range_without_RPBE": [3.5, 2.9, 2.4]}}, "from_the_gas": {"about": "Of an ideal gas that is trapped at every collision, and then either leaves or takes this step, on 15 sites a nm².", "collisions_per_site_and_s_at_10_Pa": [14000.0, 13000.0, 12000.0], "log10_chance_per_collision": {"rev-vdW-DF2": [-0.1, -0.3, -0.5], "r²SCAN+rVV10": [0.0, 0.0, -0.1], "optB88-vdW": [-0.1, -0.2, -0.4], "RPBE": [-7.1, -6.3, -5.7], "range": [7.1, 6.3, 5.6], "range_without_RPBE": [0.1, 0.3, 0.4]}}}, "in_rev-vdW-DF2": {"apart": {"H2O2*": "O to 1 Pt", "OH*": "O to 2 Pt"}, "along_the_path": {"before": {"eV_against_the_top_on_the_structures_mesh": -0.13, "parting_O1–O3_Å": 1.47, "bonded": "O to 1 Pt"}, "top": {"eV_against_the_top_on_the_structures_mesh": 0.0, "parting_O1–O3_Å": 1.57, "bonded": "O to 1 Pt (×2)"}, "after": {"eV_against_the_top_on_the_structures_mesh": -1.84, "parting_O1–O3_Å": 2.71, "bonded": "O to 1 Pt (×2)"}}, "at_the_top": {"bonds_to_the_slab_Å": {"O1–Pt(s)": [2.33], "O3–Pt(s)": [2.37]}, "own_bonds_Å": {"O1–H2": 0.99, "O1–O3": 1.57, "O3–H4": 0.99}, "bader_charge_e": 0.03, "bader_charges_e": {"O1": -0.56, "H2": 0.57, "O3": -0.56, "H4": 0.57}, "work_function_eV": {"clean": 5.95, "with_it": 5.51}, "d_band_centre_of_the_bonded_atoms_when_clean_eV": -2.18, "largest_move_of_a_slab_atom_Å": 0.07, "wavenumbers_cm-1": "317i 57 84 114 236 361 457 488 1093 1301 3451 3474", "structure_Å": "O1 0.00 0.00 2.25; H2 -0.60 0.78 2.35; O3 1.35 0.80 2.28; H4 1.94 0.02 2.42; Pt(s) -0.42 -0.49 0.01; Pt(s) 1.88 1.23 0.01"}}, "notes": ["No barrier was sought between the gas and its adsorbed state."], "run_times": ["a search for a fragment's poses with the learned potential PET-MAD (80 atoms): 197 s on 16 vCPUs (AMD EPYC).", "a search for a step's saddles with the learned potential PET-MAD (80 atoms): 658 s on 16 vCPUs (AMD EPYC).", "rev-vdW-DF2 search for a saddle and its ends in our DFT code, with the learned potential PET-MAD choosing the steps, 2 runs (80 atoms): 1,568 to 3,661 s each on 16 vCPUs (Intel Xeon).", "rev-vdW-DF2 relaxation of a slab in our DFT code (76 atoms): 85 s on 16 vCPUs (Intel Xeon).", "rev-vdW-DF2 single point on a slab in our DFT code, with a search for lower electronic states, 3 runs (76 to 80 atoms): 46 to 482 s each on 16 vCPUs (AMD EPYC, Intel Xeon).", "r²SCAN+rVV10 single point on a slab in our DFT code, with a search for lower electronic states, 2 runs (76 to 80 atoms): 208 to 213 s each on 16 vCPUs (AMD EPYC).", "optB88-vdW single point on a slab in our DFT code, with a search for lower electronic states, 2 runs (76 to 80 atoms): 71 to 72 s each on 16 vCPUs (AMD EPYC).", "RPBE single point on a slab in our DFT code, with a search for lower electronic states, 2 runs (76 to 80 atoms): 71 to 78 s each on 16 vCPUs (AMD EPYC).", "searches for saddles and their ends with a learned potential, and not DFT (80 atoms): 30 s on one shared H100.", "rev-vdW-DF2 force constants of an adsorbate by finite differences in our DFT code (80 atoms): 508 s on 16 vCPUs (AMD EPYC)."]}